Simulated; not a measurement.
{"formula": "C7H8BrCuNO", "space_group": "P-1", "property": "relaxed structure and formation energy", "method": {"name": "r²SCAN+rVV10", "program": "dft", "known_error": "On molecular and organic crystals with hydrogen in our tests, none with a Hubbard U, it put 14 formation energies 0.1 eV per atom below their measured enthalpies, and made volumes 5% too small, on average. Its competing phases and elements may have used any of our builds. Put on one zero, their energies agreed within 0.13 meV per atom in nine of ten, but about one magnetic run in fifty ended in another state."}, "notes": ["The hull is built from a list of measured and predicted phases of these elements, in the same method. Most of those were relaxed by a learned potential and then loosely by DFT, which in a few left the potential's cell as it was.", "In our tests the cohesive energies of 22 transition metals missed by 0.4 eV per atom on average, and a compound carries its elements' errors in proportion.", "The formation energy leaves out zero-point energy, which matters with so much hydrogen.", "The cohesive energy is relative to free atoms, and not to free molecules.", "An organic compound can lie far above the hull and still keep, since its bonds change only over high barriers.", "The groups are judged by their atoms' distances, and leave out bonds to metals.", "A label such as H1 counts that element's sites, in the structure's order.", "The formation energy is relative to N₂ molecules, H₂ molecules, fcc Cu, graphite, O₂ molecules and solid Br₂.", "Our list of phases has no other structure of this formula, so none was compared.", "r²SCAN binds monovalent Cu in oxides too weakly against divalent Cu and the metal, by about 0.1 eV for each Cu atom in our test against measurement. So it makes Cu₂O unstable against CuO and Cu, though the real one is stable. r²SCAN binds monovalent Cu in halides too weakly against divalent Cu and the metal, by 0.3 to 0.5 eV for each Cu atom in our tests against measurement. So it makes the real CuCl, CuBr and CuI unstable, and halides with less Cu too stable.", "Its gap is called direct or indirect in the zone of the magnetic cell, which is twice as large as the crystal's primitive cell and folds its bands.", "Without a U, the gap in r²SCAN+rVV10 of a compound with moments on an open d shell can be several times too narrow.", "r²SCAN+rVV10 can choose the wrong magnetic order, or give one to a crystal that really has none."], "caution": "Some of these results are doubtful; see the notes after them.", "structure": {"cell": {"a": 4.079, "b": 8.348, "c": 11.468, "alpha": 90.95, "beta": 90.45, "gamma": 97.96}, "sites": [["N", "2i", 0.0064, 0.1171, 0.2429], ["H", "2i", -0.0021, 0.5075, 0.1817], ["H", "2i", 0.1403, 0.6641, 0.4507], ["H", "2i", 0.1902, 0.9432, 0.1435], ["H", "2i", 0.2297, 0.3868, 0.469], ["H", "2i", 0.2619, 0.4177, -0.0012], ["H", "2i", 0.2745, 0.5611, 0.642], ["H", "2i", 0.3632, 0.1322, 0.9796], ["H", "2i", 0.4435, 0.7673, 0.6248], ["Cu", "2i", 0.0874, 0.0312, 0.628], ["C", "2i", 0.0013, 0.6977, 0.5266], ["C", "2i", 0.0449, 0.3838, 0.1687], ["C", "2i", 0.0491, 0.728, 0.7448], ["C", "2i", 0.153, 0.0692, 0.1465], ["C", "2i", 0.1927, 0.334, 0.0685], ["C", "2i", 0.2136, 0.6841, 0.6357], ["C", "2i", 0.2496, 0.1742, 0.0573], ["O", "2i", 0.0678, 0.1425, 0.4844], ["Br", "2i", 0.4034, 0.2465, 0.7339]], "relaxed_in": "r²SCAN+rVV10", "before_relaxation": {"source": "a measured one from the Crystallography Open Database", "space_group": "P-1", "cell": {"a": 4.207, "b": 8.434, "c": 11.511, "alpha": 91.12, "beta": 90.19, "gamma": 97.03}, "sites": [["N", "2i", 0.0035, 0.1189, 0.2436], ["H", "2i", 0.0082, 0.4917, 0.1817], ["H", "2i", 0.1263, 0.6665, 0.4559], ["H", "2i", 0.1873, 0.9635, 0.1396], ["H", "2i", 0.1934, 0.3728, 0.4691], ["H", "2i", 0.2575, 0.4082, 0.0131], ["H", "2i", 0.2635, 0.5727, 0.6395], ["H", "2i", 0.3495, 0.1398, 0.9925], ["H", "2i", 0.4189, 0.7544, 0.6271], ["Cu", "2i", 0.0869, 0.0303, 0.627], ["C", "2i", 0.0106, 0.6988, 0.5255], ["C", "2i", 0.0444, 0.3833, 0.1716], ["C", "2i", 0.0514, 0.728, 0.7436], ["C", "2i", 0.1498, 0.072, 0.1475], ["C", "2i", 0.1933, 0.3341, 0.0722], ["C", "2i", 0.2138, 0.6841, 0.6343], ["C", "2i", 0.2475, 0.1759, 0.0598], ["O", "2i", 0.0535, 0.1399, 0.4846], ["Br", "2i", 0.3934, 0.2389, 0.7333]]}}, "values": {"formation_energy_eV_per_atom": -0.17, "energy_above_hull_meV_per_atom": 221, "cohesive_energy_eV_per_atom": 4.69, "band_gap_eV": 1.61, "gap_is_direct": true, "least_direct_gap_eV": 1.61, "density_g_per_cm3": 2.28, "volume_Å3_per_atom": 10.17, "magnetic_order": "antiferromagnetic", "kind_of_order_is_decided_in_this_method": true, "net_moment_μB_per_formula_unit": 0.0, "covalent_groups_of_non_metals_per_formula_unit": {"C7H8NO": 1}, "dimensions_of_bonding": 0, "is_polar": false, "nearest_neighbours_Å": {"H–C": 1.08, "N–C": 1.34, "C–O": 1.41, "Cu–O": 1.91, "Cu–Br": 2.37}, "neighbours": {"N": "2 C at 1.34 and 1.35 Å (120° apart) and 1 Cu at 1.95 Å", "H1, H2, H3, H4, H5, H6, H7 and H8": "1 C at 1.08 to 1.10 Å", "Cu": "2 O at 1.91 and 1.96 Å, 1 N at 1.95 Å and 1 Br at 2.37 Å [CuO₂NBr square, angles 77 to 98°]", "C1": "2 H at 1.10 Å (108° apart), 1 O at 1.41 Å and 1 C at 1.53 Å (O–C–C 110°)", "C2, C5 and C7": "1 H at 1.08 Å and 2 C at 1.38 to 1.39 Å (C–C–C 119°)", "C3": "1 N at 1.35 Å and 2 C at 1.39 and 1.49 Å", "C4": "1 H at 1.08 Å, 1 N at 1.34 Å and 1 C at 1.38 Å (N–C–C 122°)", "C6": "2 H at 1.09 and 1.10 Å (109° apart) and 2 C at 1.49 and 1.53 Å (C–C–C 113°)", "O": "1 C at 1.41 Å and 2 Cu at 1.91 and 1.96 Å", "Br": "1 Cu at 2.37 Å"}, "shortest_distances_of_other_pairs_Å": {"Cu–Cu": 3.03}, "lowest_mixture_of_other_formulas": [{"formula": "C", "share_of_atoms": 0.342}, {"formula": "NH4Br", "space_group": "P-43m", "share_of_atoms": 0.316, "formation_energy_eV_per_atom": -0.6, "structure_is_from": "the Materials Project"}, {"formula": "H2O", "space_group": "R-3", "share_of_atoms": 0.158, "formation_energy_eV_per_atom": -1.067, "structure_is_from": "the Materials Project"}, {"formula": "CH4", "space_group": "I-43m", "share_of_atoms": 0.132, "formation_energy_eV_per_atom": -0.258, "structure_is_from": "the Materials Project"}, {"formula": "Cu", "share_of_atoms": 0.053}], "energy_above_that_mixture_meV_per_atom": 221}, "measured": ["Measured at 150 K: a = 4.207 Å, b = 8.434 Å, c = 11.511 Å, α = 91.12°, β = 90.19° and γ = 97.03° (Shaikh et al., Acta Crystallographica E, 2011; COD 2232234). The relaxed volume is 4.6% smaller. In the measured cell, the relaxed fractional coordinates put every atom but H within 0.08 Å of its measured place, and every H within 0.19 Å. A measured place of H is often rough, above all where it was found with X-rays, which hardly see H and put it too near the atom that it is bonded to.", "Measured: volume 10.66 Å³/atom (150 K, diffraction)."], "notes_on_the_results": {"notes": ["DFT reaches this structure both by itself and after a learned potential has taken the relaxation's first steps. No distortion of lower symmetry was looked for, except any that an order of spins or orbitals brings, so the crystal may be unstable against one.", "Some of its opposed spins lie within one molecule or ion, so they may only be paired there, with no long-range order.", "Through its 1 N, 2 O and 1 Br, Cu shares an edge with 1 Cu. That count leaves out C.", "The strongest bonds, judged by their lengths, form separate Cu₂C₁₄O₂N₂H₁₆Br₂ groups, and the shortest contact between those is H–H at 2.22 Å. Between atoms other than H it is C–C at 3.34 Å."]}, "run_times": {"relaxation_and_ground_state": ["The learned potential PET-MAD, first guess at the structure, which DFT may not use (38 atoms): 25 s on 4 vCPUs (AMD EPYC).", "r²SCAN+rVV10 single point, 28 runs: from 8 s (38 atoms, 36 k-points, light settings) to 60 s (152 atoms, 12 k-points, spin-polarised, light settings) on 16 vCPUs (AMD EPYC), summing to 8.3 min.", "r²SCAN+rVV10 relaxation, 7 runs: from 17 s (38 atoms, 48 k-points, spin-polarised, 2 steps) to 86 s (76 atoms, 18 k-points, spin-polarised, 12 steps) on 16 vCPUs (AMD EPYC), summing to 5.3 min.", "r²SCAN+rVV10 single point with band energies, 2 runs (76 atoms, 72 k-points, spin-polarised): 62 s (bands at 23 k-points) and 1.8 min (bands at 95 k-points) on 16 vCPUs (AMD EPYC).", "Together these used 4.4 vCPU-hours."]}}